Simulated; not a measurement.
{"formula": "Pd3ScO6", "space_group": "Cmmm", "property": "optical response and colour of a metal", "method": {"name": "r²SCAN", "program": "dft", "known_error": "In our tests on 21 metals, its reflectance near 633 nm missed the measured one by 4 percentage points in the median, but by 19 to 28 in copper, TiN and AuAl₂, and in an earlier test by 38 in VN."}, "notes": ["The spectrum is that of independent particles, without local fields or spin–orbit coupling. The free electrons' damping isn't calculated, but taken as 0.1 eV. The transitions between bands are smeared by 0.1 eV, and their lifetimes, which would smooth peaks and dips, are left out.", "A reflectance is a flat surface's at normal incidence, and the colour is that of its mirror reflection in daylight. They and ε are means over polarisations. The film is free-standing and has that mean ε, and the sunlight is AM1.5G. The sphere is far smaller than the wavelength, and a value for a range is a mean over photon energy. The dip is the lowest clear local minimum from 390 to 750 nm, and its place is only rough.", "These are the figures of the magnetic order that is given, and can change much with that order. The plasma energy and colour can be far off if the moments are false.", "The lowest plasmon is taken as the first energy at which ε₁ rises through zero with an ε₂ under 2, or under 5 if that zero is sharp. The strongest peak of energy loss can lie far higher. Over 8 eV ε₁ often grazes zero, so the plasmon can be many eV wide, and another zero could have counted. Its energy hasn't been tested against measurement.", "The remaining notes are on the crystal's structure and ground state.", "Without a U, r²SCAN can turn an insulating oxide or halide with moments into a metal.", "r²SCAN can give a metal moments that are too large, or that the real one lacks, and can choose the wrong order."], "caution": "The crystal's structure or ground state is in some doubt; see the notes after the results.", "values": {"unscreened_plasma_energy_of_free_electrons_eV": 1.86, "least_unscreened_plasma_energy_over_polarisations_eV": 0.97, "polarisation_of_plasmon_and_onset": "along c", "lowest_plasmon_eV": 8.43, "interband_onset_eV": null, "reflectance_percent": {"450 nm": 36, "550 nm": 41, "633 nm": 40, "650 nm": 39}, "permittivity_at_633_nm": {"ε1": 12, "ε2": 11}, "dip_in_reflectance": {"wavelength_nm": 420, "reflectance_percent": 34}, "interband_ε2": {"0.5 eV": 13, "0.75 eV": 3.2, "1 eV": 3.8, "1.25 eV": 2.2, "1.5 eV": 4.0, "2 eV": 11, "3 eV": 8.3, "5 eV": 5.6}, "colour_CIELAB": {"L*": 70, "a*": -3, "b*": 4, "C*": 5}, "sunlight_absorbed_by_an_opaque_piece_percent": 65, "daylight_through_a_10_nm_film_percent": 35, "width_of_hyperbolic_range_eV": 0.11, "absorption_of_a_small_sphere_in_water_um2_per_um3": {"400 to 700 nm": 13, "700 to 1350 nm": 2.9}, "mean_interband_ε2_from_800_to_2500_nm": 4.3}, "structure": {"cell": {"a": 6.932, "b": 9.877, "c": 3.325}, "sites": [["Pd", "2a", 0, 0, 0], ["Pd", "4f", 0.25, 0.25, 0.5], ["Sc", "2b", 0.5, 0, 0], ["O", "4j", 0, 0.3561, 0.5], ["O", "8p", 0.2166, 0.1269, 0]], "relaxed_in": "r²SCAN", "starting_structure": "a calculated one from the Alexandria database"}, "ground_state": {"method": "r²SCAN", "program": "dft", "energy_above_hull_meV_per_atom": 41, "magnetic_order": "antiferromagnetic", "kind_of_order_is_decided_in_this_method": false}, "notes_on_the_results": {"notes": ["The free electrons' plasma energy is 1.86 eV (1.0 along a, 1.5 along b and 2.7 along c). The plasmon is given for light polarised along c, where the crystal conducts best. That polarisation's ε₁ first rises through zero at 0.83 eV, but with an ε₂ of 5.0 that is too damped to count as a plasmon. With such a loss a zero counts only if its width is under a fifth of its energy, and this one's width is 0.18 eV, which depends on the assumed damping. The lowest zero that is sharp, or has little loss, is the plasmon at 8.43 eV.", "Up to 8 eV, the mean ε₂ of the transitions between bands has local peaks of 12 at 2.2 eV, 7.5 at 4.6 eV and 6.2 at 6.0 eV. For light polarised along c, the ε₂ of the transitions between bands is already over 1 at 0.3 eV, the lowest energy that is looked at, so no onset is given. A clear window, in which it stays under 1 just above the plasmon, is looked for only where the plasmon lies under 5 eV.", "At 633 nm, by axis, ε is 12 + 5.1i along a, 13 + 15i along b and 9.5 + 13i along c. Depending on the polarisation, it reflects 33% along a, 44% along b and 41% along c, a contrast of 11 points.", "Between 0.5 and 5 eV, a small sphere of it in water absorbs with its most prominent peak at 3.56 eV, where its cross-section for each volume is 37 μm² per μm³ and ε is −0.11 + 5.4i for the polarisation that absorbs most. By 5 eV that cross-section has risen further, to 54. The sphere's plasmon needs ε₁ near −3.5 and a small ε₂.", "From 0.63 eV to 0.74 eV the crystal is hyperbolic: ε₁ is negative for one polarisation and positive for another, and in both larger in size than ε₂. The loss matters least at 0.68 eV, where ε is 3.0 + 5.9i along a, 5.9 + 4.0i along b and −12 + 8.0i along c. Its lower end is set by the positive ε₁, and just beyond it ε is 5.1 + 5.2i along b. Its upper end is set by the negative ε₁, and just beyond it ε is −5.2 + 5.3i along c.", "The remaining notes are on the crystal's structure and ground state.", "The magnetic order is undecided, since the lowest states are too close to rank with confidence."]}, "run_times": {"this_property": ["r²SCAN single point with independent-particle optics (10 atoms, 768 k-points, 109 bands, k·p interpolation between the k-points, spin-polarised): 2.0 min on 16 vCPUs (AMD EPYC)."]}}